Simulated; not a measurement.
{"formula": "CaBiS2F", "space_group": "P4/nmm", "property": "electric field gradients and quadrupole couplings", "method": {"name": "r²SCAN+rVV10", "program": "dft", "known_error": "In our tests on 74 crystals, 83 quadrupole couplings of various elements lay typically 10% from the measured ones, and within 25% four times in five, though small ones can be far off."}, "notes": ["The gradients are for atoms at rest. Vzz is the tensor's principal value of largest size. A coupling is the size of eQVzz/h, for the isotope's tabulated quadrupole moment Q (Stone, IAEA, INDC(NDS)-0833, 2021, and for Bi arXiv:2503.19488). A site's number counts its element's sites in the structure's order. The gradients are calculated with harder PAW data than usual, which can change the gradients at elements other than Bi by about a tenth.", "Spin–orbit coupling is left out, which can move the gradients at and beside Bi. In our tests it moved some heavy elements' by next to nothing, and Bi's in Bi₂Se₃ by over half.", "The remaining notes are on the crystal's structure and ground state.", "The ground state's two gaps alone don't show whether spin–orbit coupling has inverted the bands.", "Without spin–orbit coupling, the gap in r²SCAN+rVV10 of a compound of Pb, Bi or Po can be far wider than the real one, as it is in PbTe and Bi₂Te₃.", "With spin–orbit coupling a gap in r²SCAN+rVV10 is usually too narrow, unless the bands are inverted, so it needn't be nearer the real one than the gap without."], "values": {"sites": {"Ca": {"Vzz_1e21_V_per_m2": 1.83, "asymmetry": 0.0, "isotope": "43Ca", "quadrupole_coupling_size_MHz": 1.8, "highest_NQR_line_MHz": 0.386}, "Bi": {"Vzz_1e21_V_per_m2": -52.8, "asymmetry": 0.0, "Vzz_axis": "along c (towards a neighbouring S)", "isotope": "209Bi", "quadrupole_coupling_size_MHz": 538, "highest_NQR_line_MHz": 89.7}, "S1": {"Vzz_1e21_V_per_m2": -10.7, "asymmetry": 0.0, "isotope": "33S", "quadrupole_coupling_size_MHz": 17.9, "highest_NQR_line_MHz": 8.94}, "S2": {"Vzz_1e21_V_per_m2": 11.2, "asymmetry": 0.0, "isotope": "33S", "quadrupole_coupling_size_MHz": 18.8, "highest_NQR_line_MHz": 9.42}, "F": {"Vzz_1e21_V_per_m2": 0.05, "asymmetry": 0.0}}}, "structure": {"origin_choice": 2, "cell": {"a": 3.93, "c": 13.745}, "sites": [["Ca", "2c", 0.25, 0.25, 0.0945], ["Bi", "2c", 0.25, 0.25, 0.6371], ["S", "2c", 0.25, 0.25, 0.3905], ["S", "2c", 0.25, 0.25, 0.8187], ["F", "2a", 0.75, 0.25, 0]], "relaxed_in": "r²SCAN+rVV10", "starting_structure": "a calculated one from the Alexandria database"}, "ground_state": {"method": "r²SCAN+rVV10", "program": "dft", "energy_above_hull_meV_per_atom": 26, "magnetic_order": "none"}, "notes_on_the_results": {"notes": ["By Löwdin's projections, Bi's p orbital along the axis of Vzz holds 0.81 electrons, and the two across it 0.71 each on average. These counts move charge from anions to cations, so they compare only between sites with like neighbours, and to about 0.03 electron. In our tests an imbalance of under 0.2 electron followed the gradient poorly."]}, "run_times": {"this_property": ["r²SCAN+rVV10 single point with electric field gradients (10 atoms, 196 k-points, 800 eV cutoff): 28 s on 4 vCPUs (AMD EPYC).", "r²SCAN+rVV10 single point (10 atoms, 196 k-points): 15 s on 4 vCPUs (AMD EPYC).", "Together these used 2.9 vCPU-minutes."]}}